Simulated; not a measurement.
{"formula": "Sr2Sb2O7", "space_group": "Imma", "property": "surface energy and band edges", "of": {"face": "(1 0 0)", "terminations": ["2 O, with SrSb at 0.35 Å beneath it as cut", "SrSbO3, with 2 O at 1.52 Å beneath it as cut"]}, "method": {"name": "r²SCAN on a slab", "program": "dft"}, "notes": ["The cut breaks 10.0 Sr–O (2.51 to 2.60 Å) and 7.5 Sb–O (2.01 to 2.03 Å) bonds per nm², for the two new faces together.", "The slab's two sides differ, so its energy and stress are their means, and any pair of numbers is in the order of the terminations.", "The slab is bare and stoichiometric. A learned potential (PET-OMat) chose its cut.", "The values leave out spin–orbit coupling.", "The remaining notes are on the crystal's structure and ground state.", "The gap in r²SCAN is typically 20 to 30% too narrow, by our tests."], "caution": "Some of these results are doubtful; see the notes after them.", "structure": {"cell": {"a": 7.483, "b": 10.4, "c": 7.713}, "sites": [["Sr", "4a", 0, 0, 0], ["Sr", "4c", 0.25, 0.25, 0.25], ["Sb", "4b", 0, 0, 0.5], ["Sb", "4d", 0.25, 0.25, 0.75], ["O", "4e", 0, 0.25, 0.8467], ["O", "8h", 0, 0.0913, 0.2819], ["O", "16j", 0.203, 0.1188, 0.5695]], "relaxed_in": "r²SCAN", "starting_structure": "a calculated one from the Materials Project", "slab": {"atoms": 110, "thickness_A": 18.7, "surface_cell": {"a": 7.71, "b": 10.4, "gamma": 90.0}}}, "values": {"mean_surface_energy_J_per_m2": null, "ionisation_energy_eV": null, "electron_affinity_eV": null}, "ground_state": {"method": "r²SCAN", "program": "dft", "energy_above_hull_meV_per_atom": 0, "magnetic_order": "none"}, "notes_on_the_results": {"notes": ["As cut, the slab has an electric field inside, from a polar cut or from charge that passes between its sides, and it wasn't relaxed. Another termination of this face needn't have one. Such a field tilts a slab's levels, and makes its energy depend on its thickness. So its figures are unreliable, and none is given as a value."], "on_the_method": {"known_error": "None applies, since it gives no value."}}, "run_times": {"this_property": ["The learned potential PET-OMat, first guess at the structure, which DFT may not use (22 atoms): 12 s on 4 vCPUs (Intel Xeon).", "The learned potential PET-OMat, screening and relaxations of candidate slabs, 5 runs (at most 128 atoms): from 87 s (1 face) to 7.5 min (13 faces) on 16 vCPUs, summing to 15 min.", "r²SCAN single point, 28 runs: from 15 s (44 atoms, 24 k-points) to 15 min (132 atoms, 40 k-points, cell with vacuum) on 16 vCPUs (AMD EPYC), summing to 67 min.", "r²SCAN single point, 5 runs (22 atoms): from 14 s (36 k-points) to 28 s (108 k-points) on 4 vCPUs (AMD EPYC), summing to 95 s.", "r²SCAN relaxation in a fixed cell, 4 runs (cell with vacuum): from 54 s (66 atoms, 6 k-points, 6 steps) to 3.2 min (132 atoms, 6 k-points, 6 steps) on 16 vCPUs (AMD EPYC), summing to 8.6 min.", "r²SCAN single point with band energies, 2 runs (cell with vacuum): 3.9 min (110 atoms, 12 k-points, bands at 14 k-points) and 6.4 min (132 atoms, 6 k-points, bands at 17 k-points) on 16 vCPUs (AMD EPYC).", "r²SCAN single point with band energies (22 atoms, 3×3×3 k-mesh, bands at 1 k-point): 10 s on 4 vCPUs (AMD EPYC).", "HSE06 single point with band energies (22 atoms, 3×3×3 k-mesh, bands at 2 k-points): 26 s on 16 vCPUs (AMD EPYC).", "HSE06 single point, 2 runs (cell with vacuum): 29 min (88 atoms, 2 k-points) and 2.0 h (66 atoms, 6 k-points) on 16 vCPUs (AMD EPYC).", "Together these used 67 vCPU-hours.", "These runs were for 8 cuts of its faces together."]}}